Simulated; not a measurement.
{"formula": "RbI", "space_group": "Fm-3m", "property": "Seebeck coefficient against doping and temperature", "of": {"carriers": "electrons"}, "method": {"name": "Boltzmann equation at a constant relaxation time, on HSE06's bands with spin–orbit coupling, as our own script fitted them to its levels and r²SCAN's", "program": "The DFT code and BoltzTraP2 26.3.1", "known_error": "In our only tests with gaps over 1 eV in r²SCAN, on three oxides and TiCoSb, whose gaps reach 2.2 eV, it fell short of all 14 measured coefficients, typically by a third."}, "notes": ["BoltzTraP2 interpolated the bands from 40 k-points that symmetry leaves distinct, and misses further points near the edges by about 1 meV.", "Each mass is that of one parabolic band with as many electrons and the same conductivity or Seebeck coefficient.", "While one sign of carrier conducts, the coefficient depends on how the relaxation time changes with energy, and not on its length. The second set of values has scattering in proportion to the density of states, which in doped crystals missed measurements by more, nearly always falling short, and sometimes had the wrong sign.", "The highest power factor is sought among the dopings of 10¹⁷ to 10²¹ per cm³ that give the coefficient the carriers' own sign, and leave the Fermi level within 0.5 eV of the gap.", "Doping only moves the Fermi level in the static crystal's bands, which is crude at 10²¹ per cm³. Phonon drag and polarons are left out, and whether the crystal can be so doped or so heated isn't calculated.", "The remaining notes are on the crystal's structure and ground state.", "The gap of a halide in r²SCAN+rVV10 is typically 25 to 35% too narrow, by our tests.", "With spin–orbit coupling a gap in r²SCAN+rVV10 is usually too narrow, so it needn't be nearer the real one than the gap without."], "caution": "Some of these results are doubtful; see the notes after them.", "structure": {"cell": {"a": 7.302}, "sites": [["Rb", "4a", 0, 0, 0], ["I", "4b", 0.5, 0.5, 0.5]], "relaxed_in": "r²SCAN+rVV10", "starting_structure": "a measured one from the Crystallography Open Database"}, "values": {"net_doping_per_cm3": [1e+18, 1e+19, 1e+20, 1e+21], "seebeck_coefficient_microvolt_per_K": {"300 K": [-353, -168, -47, null], "600 K": [-443, -250, -91, null], "900 K": [-497, -301, -128, null]}, "seebeck_coefficient_with_scattering_by_density_of_states_microvolt_per_K": {"300 K": [-304, -128, -27, null], "600 K": [-393, -202, -56, null], "900 K": [-444, -250, -84, null]}, "conductivity_over_relaxation_time_1e18_per_ohm_m_s": {"300 K": [0.082, 0.82, 7.5, null], "600 K": [0.079, 0.79, 7.3, null], "900 K": [0.076, 0.76, 7.1, null]}, "fermi_level_above_the_conduction_band_bottom_eV": {"300 K": [-0.04, 0.04, 0.22, null], "600 K": [-0.14, -0.01, 0.21, null], "900 K": [-0.25, -0.07, 0.19, null]}, "conductivity_mass_in_electron_masses": {"300 K": [0.34, 0.35, 0.38, null], "600 K": [0.35, 0.36, 0.38, null], "900 K": [0.37, 0.37, 0.4, null]}, "seebeck_mass_in_electron_masses": {"300 K": [0.33, 0.34, 0.34, null], "600 K": [0.34, 0.34, 0.35, null], "900 K": [0.34, 0.34, 0.35, null]}, "highest_power_factor_over_relaxation_time_1e10_W_per_m_K2_s": {"300 K": 2.4, "600 K": 6.5, "900 K": 12}, "doping_at_that_power_factor_per_cm3": {"300 K": 2e+19, "600 K": 5e+19, "900 K": 9e+19}, "seebeck_coefficient_at_that_power_factor_microvolt_per_K": {"300 K": -131, "600 K": -135, "900 K": -135}, "gap_of_these_bands_eV": 4.59}, "ground_state": {"method": "r²SCAN+rVV10", "program": "dft", "energy_above_hull_meV_per_atom": 0, "magnetic_order": "none"}, "notes_on_the_results": {"notes": ["The bands are r²SCAN's, corrected by a fit to HSE06's own levels at 47 k-points. Near the edges the fit misses a point that is left out of it by about 1 meV, on average.", "The bands have a gap of 4.59 eV, against a gap of 4.23 eV in r²SCAN with spin–orbit coupling.", "Within 0.3 eV of their bottom, the conduction bands have minima at Γ (one valley).", "A null Seebeck coefficient at one doping is where the Fermi level would lie over 0.5 eV beyond the gap, which wasn't calculated."]}, "run_times": {"this_property": ["r²SCAN single point, 2 runs (2 atoms): 3 s (5×5×5 k-mesh) and 4 s (7×7×7 k-mesh) on 4 vCPUs (Intel Xeon 6975P-C).", "r²SCAN single point with band energies, 2 runs (2 atoms, 5×5×5 k-mesh): 4 s (bands at 29 k-points) and 4 s (bands at 2 k-points) on 4 vCPUs (Intel Xeon).", "r²SCAN+SOC single point with band energies, 4 runs (2 atoms, 5×5×5 k-mesh): from 6 s (bands at 8 k-points) to 12 s (bands at 10 k-points) on 4 vCPUs, summing to 34 s.", "Gaussian-process model of a hybrid's correction to the bands, 3 runs: 1 s each on 4 vCPUs (AMD EPYC), summing to 3 s.", "HSE06+SOC single point with band energies, 2 runs (2 atoms, 4×4×4 k-mesh, light settings): 17 s (bands at 11 k-points) and 23 s (bands at 28 k-points) on 16 vCPUs (AMD EPYC).", "BoltzTraP2, band interpolation and Boltzmann transport (2 atoms, 4 bands, 40 irreducible k-points): 5 s on 4 vCPUs (AMD EPYC).", "BoltzTraP2, band interpolation and search for valleys (2 atoms, 4 bands, 40 irreducible k-points): 2 s on 4 vCPUs (AMD EPYC).", "Together these used 15 vCPU-minutes."]}}